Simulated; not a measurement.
{"subject": "A step of wet etching: the Si–H bond of Si(GeH₃)₂F–H, attacked in water by OH⁻, with 3 further water molecules", "context": "The cluster is a free molecule that stands for one site of SiGe, with no lattice to hold it. The etchant is met in TMAH, KOH and ammonia baths. Clusters and etchants are crossed systematically, so this needn't be a workable etch, and one step's rate isn't a film's etch rate.", "cluster_smiles": "F[Si:1]([GeH3])([GeH3])[H:2]", "etchant_smiles": "[OH-:3]", "numbered_atoms": "1 is the centre, 2 leaves it, and 3 or an atom like it attacks. Protons on N, O, S and halogens are free to move, so the names are of the starting forms.", "total_charge": -1, "method": {"search": "A learned potential (OrbMol-v2), with a correction for the solvent that we fitted to DFT, searched at random for the complexes, intermediates and saddles, with protons passing directly or by way of the other molecules. It kept only paths on which the named etchant breaks the named bond, though a water may bind the centre too, and which leave the cluster's other bonds whole. So an attack by another of the molecules, on another bond or on a capping group may be faster. Most of that search ran on a quicker network that we taught to copy the potential, which then refined the lowest. All structures are closed shells, so no path by way of radicals, or of the solid's own electrons and holes, was searched.", "structures_and_vibrations": "B3LYP-D4 in PySCF, in a C-PCM continuum of water with SMD's radii (but at least 2 Å for metals), then converged the lowest candidates, followed each saddle downhill to both its ends by relaxations in short steps, and gave the vibrations, by differences of its forces. Its basis is def2-SVP on H to F, and def2-TZVP on heavier atoms without the main groups' f functions, with diffuse functions on N, chalcogens and halogens. Every structure, vibration and energy here is from DFT or beyond. ", "energies": "Final energies are single points by PySCF, in the def2-TZVPD basis with density fitting, in SMD's continuum of water at 25 °C, with SMD18's radii for Br and I and at least 2 Å for each metal. Elements past Kr have def2's scalar-relativistic core potentials, and there is no other relativity, no spin–orbit coupling and no counterpoise correction. The second continuum is C-PCM, with 1.2 times the van der Waals radii (1.32 Å for H, and at least 2.4 Å for metals) and no surface tensions. The values in a vacuum are on the same structures. There most ions with two or more negative charges don't bind their last electrons, which only the basis holds in. CCSD(T) is a composite estimate of its basis limit in a vacuum, with ωB97M-V's solvation energy added: Hartree–Fock in quadruple zeta, MP2's correlation extrapolated from triple and quadruple zeta (both by PySCF), and Psi4's DLPNO-CCSD(T) less its local MP2 in triple zeta, with its normal cut-offs, but for a tight one on pairs and looser ones on triples. The bases are jun-cc-pV(n+d)Z for H, B to F and Al to Cl, cc-pwCVnZ for the d block, and aug-cc-pwCVnZ less its highest diffuse shell for the heavier p block, with core potentials from Cu on. The d block's outer cores and the heavier p block's d shells are correlated, and other cores are frozen. On 14 small reactions of ours, the local approximation was 0.014 eV (0.6% of their mean size) from canonical CCSD(T) on average, and at most 0.04 eV (3%), and bound every complex a little too weakly.", "charges_and_bond_orders": "Charges, Wiberg's bond orders (both in intrinsic atomic orbitals) and frontier levels are ωB97M-V's in SMD. Atoms are numbered by their lines in that point's own structure, and angles are in degrees.", "free_energies": "A free energy adds to each method's energy the zero-point and thermal terms of a rigid rotor and harmonic oscillator, with Grimme's free-rotor entropy for soft modes, at 1 mol/L. Each state is the lowest arrangement that was found for it, with no symmetry number or entropy of conformers, so values are for one bond. Changes of conformer and of hydrogen bonds, the moves of protons away from an intermediate's centre or within the reactants' and products' complexes, and a metal's uptake of water are all taken to be fast.", "barriers_and_rates": "The barrier is the largest rise in free energy along the path, from the separate reactants, their complex, or any intermediate that is reached before that rise's top. B3LYP-D4, with estimated thermal terms, judges which minima off the path are so reached. But where such a minimum seemed deep enough to raise the barrier, and its way in lay within about 30 kJ/mol of that top, ωB97M-V at 25 °C settles it for all methods. Every method's barrier is along the path that is lowest by ωB97M-V, which needn't be its own lowest. Rates are Eyring's, with no tunnelling or recrossing. The continuum is that of pure water at 25 °C at every temperature, which is a rough stand-in for a hot or concentrated bath, and its own entropy is counted in the energy. Bringing molecules together costs a gas's entropy here, so a barrier from the separate reactants probably grows too fast with temperature, by roughly 15 kJ/mol in 100 K, and these rates give no reliable activation energy."}, "known_errors": "These calculations missed their check against measurements, in every method. On 31 measured rates of molecules in water, ωB97M-V's barriers are 13 kJ/mol (17%) off on average, which is over a hundredfold in rate. It orders 49 of 53 clearly different pairs of molecules' rates rightly, but its differences are about as far off as the measured ones are large. Against 19 etch rates of Si, Ge and their compounds, each taken as one site's barrier, it's 27 kJ/mol (30%) off, and orders only 16 of 21 clear pairs rightly, so it doesn't predict selectivities. Its 22 activation energies are 30 kJ/mol (51%) too low on average. No molecule tested an oxidation, fluoride's attack on Si, or any bond of Si or Ge but Si–O, and nothing tested HfO₂, ZrO₂, a low-k film or any III–V compound but AlN. For Si–Si and Si–H bonds, ωB97M-V's barriers are 4 kJ/mol (5%) off on average against five etch rates of silicon, in baths with no oxidant. Water's own path also runs in such a bath, so a barrier above water's doesn't mean that this etchant slows the step. In our own tests, three new searches in place of the one, with an earlier and less thorough way of following them up, moved 102 barriers by 4 kJ/mol (6%) on average, 13 of them by over 10, and by at most 26. Converging and vibrating the structures again in a triple-zeta basis on every atom moved 21 smaller cases' barriers by 1.2 kJ/mol (1.4%) on average, and by at most 4. The forces leave out the grid's response. Adding it, on a finer grid, moved 34 structures' free energies by 0.3 kJ/mol on average (0.4% of a typical barrier), and by at most 3.", "separate_reactants": {"about": "The zero of every level is the cluster alone at 1 mol/L, and the etchant together with its waters at 1 mol/L, each in the continuum.", "cluster": {"centre": "Si2", "centre's_charge": 0.81, "centre's_neighbours": [{"atoms": "Si2–H5", "group": "H, which leaves", "length_ang": 1.486, "bond_order": 0.92, "charge": -0.15}, {"atoms": "Si2–F1", "group": "F", "length_ang": 1.648, "bond_order": 0.59, "charge": -0.6, "hydrogen_bonds_accepted": 0, "angle_from_the_leaving_atom": 105}, {"atoms": "Si2–Ge3", "group": "GeH₃", "length_ang": 2.392, "bond_order": 0.97, "charge": 0.21, "angle_from_the_leaving_atom": 111}, {"atoms": "Si2–Ge4", "group": "GeH₃", "length_ang": 2.393, "bond_order": 0.97, "charge": 0.21, "angle_from_the_leaving_atom": 111}], "highest_filled_eV": -9.451, "lowest_empty_eV": 0.925}, "etchant_with_its_waters": {"molecules": "OH⁻ + 3 H₂O", "highest_filled_eV": -9.85}}, "mechanism": "associative: the centre takes a new group, and the bond breaks afterwards", "lowest_path_found": [{"point": "saddle 1", "what": "Between the two ends of its descents, Si2–O7 forms, H17 moves from O7 to O8 and H22 moves from O8 to O9.", "unstable_mode_per_cm": "799i", "that_mode_mostly_changes": ["O9–H22", "O8–H22"], "free_energy_at_25_C_kJ_per_mol": {"ωB97M-V": 33.2, "PBE0-D3(BJ)": 35.0, "r²SCAN-D4": 28.8, "LC-ωPBE-D3(BJ)": 36.0, "ωB97M-V in C-PCM": 32.1}, "energy_without_thermal_terms_by_ωB97M-V_kJ_per_mol": -25.4, "centre": "Si2", "centre's_charge": 0.8, "centre's_neighbours": [{"atoms": "Si2–H5", "group": "H, which leaves", "length_ang": 1.48, "bond_order": 0.92, "charge": -0.15}, {"atoms": "Si2–F1", "group": "F", "length_ang": 1.681, "bond_order": 0.53, "charge": -0.63, "hydrogen_bonds_accepted": 0, "angle_from_the_leaving_atom": 100}, {"atoms": "Si2–Ge3", "group": "GeH₃", "length_ang": 2.391, "bond_order": 0.96, "charge": 0.2, "angle_from_the_leaving_atom": 115}, {"atoms": "Si2–Ge4", "group": "GeH₃", "length_ang": 2.389, "bond_order": 0.97, "charge": 0.21, "angle_from_the_leaving_atom": 116}, {"atoms": "Si2–O7", "group": "OH₂", "length_ang": 2.513, "bond_order": 0.14, "charge": -0.76, "hydrogen_bonds_accepted": 1, "angle_from_the_leaving_atom": 75}], "other_changing_bonds": [{"atoms": "O7–H17", "length_ang": 1.022, "bond_order": 0.67}, {"atoms": "O8–H22", "length_ang": 1.175, "bond_order": 0.47}, {"atoms": "O9–H22", "length_ang": 1.261, "bond_order": 0.4}]}, {"point": "intermediate 1", "what": "an adduct", "molecules": "Ge₂SiH₈OF⁻ + 3 H₂O", "free_energy_at_25_C_kJ_per_mol": {"ωB97M-V": -26.4, "PBE0-D3(BJ)": -19.3, "r²SCAN-D4": -24.0, "LC-ωPBE-D3(BJ)": -15.6, "ωB97M-V in C-PCM": -33.7}, "energy_without_thermal_terms_by_ωB97M-V_kJ_per_mol": -100.4, "centre": "Si2", "centre's_charge": 1.0, "centre's_neighbours": [{"atoms": "Si2–H5", "group": "H, which leaves", "length_ang": 1.492, "bond_order": 0.86, "charge": -0.2}, {"atoms": "Si2–F1", "group": "F", "length_ang": 1.798, "bond_order": 0.38, "charge": -0.65, "hydrogen_bonds_accepted": 1, "angle_from_the_leaving_atom": 89}, {"atoms": "Si2–Ge3", "group": "GeH₃", "length_ang": 2.525, "bond_order": 0.75, "charge": -0.0, "angle_from_the_leaving_atom": 91}, {"atoms": "Si2–Ge4", "group": "GeH₃", "length_ang": 2.408, "bond_order": 0.9, "charge": 0.12, "angle_from_the_leaving_atom": 117}, {"atoms": "Si2–O6", "group": "OH", "length_ang": 1.71, "bond_order": 0.67, "charge": -0.87, "hydrogen_bonds_accepted": 1, "angle_from_the_leaving_atom": 120}]}, {"point": "saddle 2", "what": "Between the two ends of its descents, Si2–H5 breaks, H17 moves from O7 to H5 and H21 moves from O9 to O7.", "unstable_mode_per_cm": "905i", "that_mode_mostly_changes": ["O7–H17", "H5–H17"], "free_energy_at_25_C_kJ_per_mol": {"ωB97M-V": 36.5, "PBE0-D3(BJ)": 31.1, "r²SCAN-D4": 18.1, "LC-ωPBE-D3(BJ)": 40.8, "ωB97M-V in C-PCM": 24.3}, "energy_without_thermal_terms_by_ωB97M-V_kJ_per_mol": -23.5, "centre": "Si2", "centre's_charge": 1.11, "centre's_neighbours": [{"atoms": "Si2–H5", "group": "H₂, which leaves", "length_ang": 2.052, "bond_order": 0.22, "charge": -0.3}, {"atoms": "Si2–F1", "group": "F", "length_ang": 1.681, "bond_order": 0.52, "charge": -0.63, "hydrogen_bonds_accepted": 0, "angle_from_the_leaving_atom": 177}, {"atoms": "Si2–Ge3", "group": "GeH₃", "length_ang": 2.393, "bond_order": 0.91, "charge": 0.16, "angle_from_the_leaving_atom": 78}, {"atoms": "Si2–Ge4", "group": "GeH₃", "length_ang": 2.391, "bond_order": 0.92, "charge": 0.17, "angle_from_the_leaving_atom": 78}, {"atoms": "Si2–O9", "group": "OH", "length_ang": 1.667, "bond_order": 0.74, "charge": -0.91, "hydrogen_bonds_accepted": 1, "angle_from_the_leaving_atom": 87}], "other_changing_bonds": [{"atoms": "H5–H17", "length_ang": 0.993, "bond_order": 0.47}, {"atoms": "O7–H17", "length_ang": 1.27, "bond_order": 0.39}]}, {"point": "the products' complex", "molecules": "Ge₂SiH₆OF⁻ + H₂ + 3 H₂O", "free_energy_at_25_C_kJ_per_mol": {"ωB97M-V": -95.3, "PBE0-D3(BJ)": -86.3, "r²SCAN-D4": -100.2, "LC-ωPBE-D3(BJ)": -87.5, "ωB97M-V in C-PCM": -102.3}, "energy_without_thermal_terms_by_ωB97M-V_kJ_per_mol": -138.1, "centre": "Si2", "centre's_charge": 1.21, "centre's_neighbours": [{"atoms": "Si2–H5", "group": "H₂, which leaves", "length_ang": 3.588, "bond_order": 0, "charge": -0.0}, {"atoms": "Si2–F1", "group": "F", "length_ang": 1.658, "bond_order": 0.56, "charge": -0.61, "hydrogen_bonds_accepted": 0}, {"atoms": "Si2–Ge3", "group": "GeH₃", "length_ang": 2.407, "bond_order": 0.88, "charge": 0.11}, {"atoms": "Si2–Ge4", "group": "GeH₃", "length_ang": 2.407, "bond_order": 0.88, "charge": 0.11}, {"atoms": "Si2–O9", "group": "O", "length_ang": 1.588, "bond_order": 1.0, "charge": -1.07, "hydrogen_bonds_accepted": 2}]}], "barrier": {"at_25_C_kJ_per_mol": {"ωB97M-V": 62.9, "PBE0-D3(BJ)": 50.4, "r²SCAN-D4": 42.2, "LC-ωPBE-D3(BJ)": 56.5, "ωB97M-V in C-PCM": 57.9}, "range_over_the_methods_kJ_per_mol": 20.7, "that_range_as_percent_of_ωB97M-V's_barrier": 33, "by_ωB97M-V_it_runs": "from intermediate 1 to saddle 2", "its_parts_by_ωB97M-V_kJ_per_mol": {"energy_in_a_vacuum": 78.9, "the_continuum": -2.0, "zero_point_energy": -14.5, "thermal_enthalpy": -2.2, "minus_T_times_entropy": 2.8}, "the_same_rise_by_the_structures'_B3LYP-D4_kJ_per_mol": 49.5}, "rates": [{"celsius": 25, "barrier_by_ωB97M-V_kJ_per_mol": 62.9, "log10_of_the_rate_per_second_with_1_mol_per_L_of_etchant": {"ωB97M-V": 1.8, "PBE0-D3(BJ)": 4.0, "r²SCAN-D4": 5.4, "LC-ωPBE-D3(BJ)": 2.9, "ωB97M-V in C-PCM": 2.6}, "log10_of_the_dilute_rate_constant_from_the_separate_reactants_by_ωB97M-V_L_per_mol_s": 6.4}, {"celsius": 80, "barrier_by_ωB97M-V_kJ_per_mol": 63.4, "log10_of_the_rate_per_second_with_1_mol_per_L_of_etchant": {"ωB97M-V": 3.5, "PBE0-D3(BJ)": 5.3, "r²SCAN-D4": 6.6, "LC-ωPBE-D3(BJ)": 4.4, "ωB97M-V in C-PCM": 4.2}}], "no_reactants'_complex": "By ωB97M-V at 25 °C, the lowest that was found lies above both the separate reactants and a saddle or held point that leads on from it, so it's left out, and the path starts from the separate reactants.", "net_reaction": {"about": "That bond's reaction with the neutral reagent, between separate molecules in the continuum with no explicit water, each at 1 mol/L but for water, which is pure. Against eight measured equilibria, ωB97M-V's net reactions are 28 kJ/mol (109%) too favourable for the four in which HF replaces a borate's OH, and 6 (47%) off on average for the rest.", "smiles": "F[SiH]([GeH3])[GeH3] + O >> O[Si](F)([GeH3])[GeH3] + [H][H]", "free_energy_at_25_C_kJ_per_mol": {"ωB97M-V": -77.1, "PBE0-D3(BJ)": -69.0, "r²SCAN-D4": -81.7, "LC-ωPBE-D3(BJ)": -72.7, "CCSD(T)": -74.9, "ωB97M-V in C-PCM": -84.8}, "energy_without_thermal_terms_by_ωB97M-V_kJ_per_mol": -64.9}, "other_saddles_or_held_points": {"about": "These are the structures' own B3LYP-D4 energies, with no thermal terms, above the separate reactants. None is on the paths above.", "list": [{"between": ["the products' complex", "an intermediate with the bond broken and a new group on the centre"], "is_a_saddle": true, "energy_kJ_per_mol": -10.6, "changing_bonds_ang": ["H–H 1.09", "O–H 1.05", "O–H 1.47", "O–H 1.17"]}, {"between": ["intermediate 1", "an intermediate with the bond broken and a new group on the centre"], "is_a_saddle": false, "energy_kJ_per_mol": 1.0, "changing_bonds_ang": ["Si–H 3.02"]}]}, "starts_in_the_search": 8906, "series": ["Si–H, with F or GeH₃ on the centre, in which what changes is the number of GeH₃ groups on the centre", "MF–H with two M′H₃ groups, in which what changes is the elements M and M′", "Si(GeH₃)₂F–H with each etchant"], "structures_ang": {"the separate cluster": ["F -0.341 1.748 -1.459", "Si 0.264 0.346 -0.837", "Ge -1.561 -1.177 -0.564", "Ge 1.387 0.869 1.210", "H 1.224 -0.150 -1.858", "H -1.018 -2.527 -0.054", "H -2.564 -0.625 0.467", "H -2.293 -1.404 -1.901", "H 2.007 -0.420 1.783", "H 0.388 1.438 2.236", "H 2.507 1.903 0.978"], "saddle 1": ["F -1.895 -0.440 3.287", "Si -0.703 -0.385 2.104", "Ge -0.887 -2.548 1.102", "Ge -1.399 1.489 0.797", "H 0.495 -0.179 2.949", "O 2.165 2.192 -0.801", "O 1.205 -0.219 0.477", "O 0.729 -0.835 -1.993", "O 0.814 1.386 -2.983", "H -1.357 -2.435 -0.364", "H 0.464 -3.294 1.106", "H -1.915 -3.424 1.856", "H -2.834 1.908 1.194", "H -1.404 1.157 -0.707", "H -0.479 2.707 1.015", "H 1.667 1.963 -1.638", "H 1.010 -0.513 -0.482", "H 1.921 -0.794 0.784", "H -0.168 -1.191 -2.058", "H 1.926 1.456 -0.204", "H -0.074 1.770 -2.946", "H 0.720 0.227 -2.495"], "intermediate 1": ["F -2.153 -1.009 0.851", "Si -0.393 -0.923 1.213", "Ge 2.098 -0.925 1.627", "Ge -0.495 1.480 1.308", "H -0.639 -1.672 2.480", "O -0.096 -1.772 -0.241", "O -0.639 1.438 -2.466", "O -2.924 0.057 -1.594", "O 1.392 -0.380 -2.070", "H 2.779 -2.337 1.662", "H 2.531 -0.312 3.002", "H 3.009 -0.147 0.615", "H 0.510 2.133 0.324", "H -0.061 1.971 2.715", "H -1.872 2.138 1.022", "H -0.907 -2.007 -0.720", "H -0.498 2.147 -1.821", "H 0.131 0.830 -2.333", "H -2.695 -0.300 -0.713", "H -2.115 0.537 -1.884", "H 0.909 -0.940 -1.413", "H 2.130 -0.006 -1.563"], "saddle 2": ["F 1.317 1.617 1.986", "Si 0.330 1.154 0.707", "Ge 1.960 0.543 -0.934", "Ge -0.941 3.151 0.375", "H -0.843 0.671 -0.907", "O -0.087 -3.286 -0.758", "O -1.813 -1.293 -0.378", "O 1.195 -2.464 1.619", "O -0.418 -0.097 1.517", "H 1.834 1.475 -2.162", "H 3.427 0.634 -0.441", "H 1.735 -0.901 -1.436", "H -0.562 4.311 1.331", "H -2.451 2.875 0.568", "H -0.751 3.665 -1.070", "H -0.786 -2.574 -0.689", "H -1.313 -0.190 -0.759", "H -2.761 -1.236 -0.568", "H 0.814 -2.825 0.787", "H 0.480 -3.002 -1.491", "H -1.077 -0.607 0.969", "H 0.711 -1.621 1.731"], "the products' complex": ["F 2.068 1.716 1.876", "Si 1.031 1.052 0.765", "Ge 2.345 0.949 -1.249", "Ge -0.751 2.661 0.602", "H -1.158 -0.170 -1.802", "O -1.673 -3.267 0.196", "O -2.058 -0.833 1.565", "O 1.018 -2.526 -0.207", "O 0.524 -0.375 1.243", "H 2.880 2.333 -1.684", "H 3.570 0.017 -1.089", "H 1.511 0.398 -2.429", "H -1.519 2.807 1.938", "H -1.785 2.236 -0.467", "H -0.251 4.072 0.209", "H -1.929 -2.446 0.672", "H -1.545 -0.825 -1.820", "H -2.519 -0.175 1.024", "H 1.178 -2.211 -1.109", "H -0.728 -3.107 -0.020", "H -1.082 -0.615 1.455", "H 0.871 -1.689 0.333"]}, "run_times": ["search by a learned potential (OrbMol-v2) plus a model of solvation, 4 runs (11 to 22 atoms): 18 to 1,329 s each on 16 vCPUs (AMD EPYC).", "convergence of saddles, with the descents to their ends, by B3LYP-D4 in C-PCM water, in PySCF, 4 runs (22 atoms): 396 to 670 s each on 8 vCPUs (AMD EPYC).", "relaxation of the lowest candidates by B3LYP-D4 in C-PCM water, in PySCF, 3 runs (22 atoms): 296 to 335 s each on 8 vCPUs (AMD EPYC).", "vibrations by B3LYP-D4 in C-PCM water, in PySCF, 6 runs (12 to 22 atoms): 107 to 600 s each on 16 vCPUs (AMD EPYC, Intel Xeon).", "def2-TZVPD single points in PySCF, in four functionals in SMD water, and in ωB97M-V also in C-PCM and a vacuum, 12 runs (2 to 22 atoms): 5 to 625 s each on 4 vCPUs (AMD EPYC, Intel Xeon).", "relaxation of the lowest candidates by B3LYP-D4 in C-PCM water, in PySCF, 5 runs (2 to 12 atoms): 12 to 159 s each on 4 vCPUs (AMD EPYC).", "vibrations by B3LYP-D4 in C-PCM water, in PySCF, 4 runs (2 to 11 atoms): 4 to 245 s each on 4 vCPUs (AMD EPYC).", "search by a learned potential (OrbMol-v2) plus a model of solvation, 2 runs (2 to 3 atoms): 10 to 13 s each on 4 vCPUs (AMD EPYC)."]}